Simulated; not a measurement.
{"formula": "CuPO4", "space_group": "I-4", "property": "orbital make-up of the electronic states", "method": {"name": "r²SCAN, with Löwdin's projections of the states", "program": "our DFT code", "known_error": "In our tests on 61 crystals, our DFT code and VASP agreed within 0.05 eV on a centre and 1 point on a share nine times in ten, but another choice of orbitals often changes a share by 10 to 60% of itself, and typically moves a centre by 0.1 eV, or by 0.3 for an early metal's d and 0.7 for a metal's p."}, "notes": ["Our DFT code projects the states on free atoms' orbitals, made orthogonal by Löwdin's method, and our own script averages over energy, so counts and shares are approximate.", "A shell's centre is the mean energy of the middle 80% of its filled states, over all its element's atoms, and its marks are the means around their 10% and 90% points. Its count includes its share of the bonds, so a formally empty shell has one too.", "What a shell has below the lowest energy that is counted, as in the 2s bands of N, O and F, is left out, so its count can be short.", "Energies are from the valence-band top, and states are counted down to −12 eV. A shell may have gaps between its marks, so its centre is a mean and needn't be a level. Weight in a distant band can pull a mark far out, and the centre too.", "The shares of the highest filled and the lowest empty state are means over any states that are degenerate with them. Those within 0.3 eV can differ, since a flatter band nearby can outweigh that state.", "The rest of the states lies in shells that aren't named, such as most elements' outer s, or in no orbital, as between the atoms. Most metals' empty p shells aren't projected on, so their neighbours' counts and shares take in part of that weight.", "The remaining notes are on the crystal's structure and ground state.", "In our tests on oxides and fluorides of Cu or Ag that is beyond divalent, the gap in r²SCAN was typically 45 to 65% narrower than HSE06's, which may itself be too wide."], "caution": "The crystal's structure or ground state is in some doubt; see the notes after the results.", "structure": {"cell": {"a": 5.513, "c": 4.678}, "sites": [["Cu", "2a", 0, 0, 0], ["P", "2c", 0, 0.5, 0.25], ["O", "8g", 0.1219, 0.3052, 0.0619]], "relaxed_in": "r²SCAN", "starting_structure": "a calculated one from the Materials Project"}, "values": {"filled_shells": {"Cu 3d": {"electrons_per_atom": 9.0, "centre_eV": -2.86, "lower_mark_eV": -5.5, "upper_mark_eV": -1.1}, "P 3p": {"electrons_per_atom": 1.0, "centre_eV": -5.4, "lower_mark_eV": -6.9, "upper_mark_eV": -2.2}, "O 2p": {"electrons_per_atom": 5.0, "centre_eV": -3.27, "lower_mark_eV": -7.0, "upper_mark_eV": -0.6}}, "shares_within_0.3_eV_of_the_valence_band_top_percent": {"O 2p": 82, "Cu 3d": 16, "the rest": 1}, "shares_within_0.3_eV_of_the_conduction_band_bottom_percent": {"O 2p": 52, "Cu 3d": 41, "P 3p": 1, "the rest": 6}, "shares_of_the_highest_filled_state_percent": {"O 2p": 84, "Cu 3d": 15, "the rest": 1}, "shares_of_the_lowest_empty_state_percent": {"O 2p": 47, "Cu 3d": 45, "the rest": 8}}, "ground_state": {"method": "r²SCAN", "program": "our DFT code", "energy_above_hull_meV_per_atom": 137, "magnetic_order": "none"}, "notes_on_the_results": {"notes": ["The remaining notes are on the crystal's structure and ground state.", "Another structure of this formula, one built by analogy with a form of AuPO₄, in space group C2/c, lies 64 meV per atom below the crystal."]}, "run_times": {"this_property": ["Our DFT code, r²SCAN single point with density of states (6 atoms, 8×8×8 k-mesh, 16×16×16 k-mesh for the density of states): 12 s on 16 vCPUs (AMD EPYC)."]}}